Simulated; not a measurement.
{"formula": "C16H18Cl2N2O10Pd", "space_group": "P-1", "property": "effective masses", "method": {"name": "r²SCAN+rVV10 without spin–orbit coupling or phonons, as the bare bands' conductivity masses, averaged over each edge's carriers at 300 K", "program": "The DFT code and BoltzTraP2 26.3.1"}, "notes": ["A carrier's mass is the harmonic mean over directions.", "The distance to the next band is the least at one k-point, among the states within 0.1 eV of the edge.", "Values are capped at 50 mₑ. A heavier mass is only rough, and the interpolation's noise can make it far too light.", "Coordinates of k are in the reciprocal axes of the conventional cell.", "The remaining notes are on the crystal's structure and ground state.", "In a crystal of molecules, the gap in r²SCAN+rVV10 was typically 35 to 45% narrower than by G₀W₀ in our tests."], "values": {"electron_mass_mₑ": 4.4, "electron_masses_by_direction_mₑ": {"at 3° from a": 2.0, "at 27° from [111]": 7.6, "at 7° from [01−1]": 24}, "electron_density_of_states_mass_mₑ": 5.0, "effective_density_of_conduction_states_at_300_K_per_cm3": 2.8e+20, "conduction_bottom_at": "Γ", "distance_to_the_next_conduction_band_eV": 0.0, "hole_mass_mₑ": 4.5, "hole_masses_by_direction_mₑ": {"along a": 1.5, "at 8° from b": "over 50", "normal to the ab plane": "over 50"}, "hole_density_of_states_mass_mₑ": 6.3, "effective_density_of_valence_states_at_300_K_per_cm3": 4e+20, "valence_top_at": "zone-boundary point k = (0, 0, 0.5)", "distance_to_the_next_valence_band_eV": 0.25}, "structure": {"cell": {"a": 4.892, "b": 7.688, "c": 13.87, "alpha": 97.47, "beta": 99.86, "gamma": 99.15}, "sites": [["N", "2i", 0.0053, 0.1387, 0.8868], ["H", "2i", -0.0146, 0.0648, 0.4183], ["H", "2i", 0.0478, 0.3846, 0.664], ["H", "2i", 0.0899, 0.646, 0.561], ["H", "2i", -0.0014, 0.2916, 0.3214], ["H", "2i", 0.1403, 0.3933, 0.1091], ["H", "2i", 0.2622, 0.4197, 0.42], ["H", "2i", 0.3799, 0.0079, 0.1916], ["H", "2i", 0.394, 0.292, 0.9547], ["H", "2i", 0.4126, 0.1762, 0.5105], ["Pd", "1a", 0, 0, 0], ["C", "2i", 0.0333, 0.316, 0.7268], ["C", "2i", 0.0751, 0.3147, 0.4014], ["C", "2i", 0.1971, 0.8157, 0.2743], ["C", "2i", 0.2046, 0.9027, 0.1927], ["C", "2i", 0.2286, 0.2661, 0.8891], ["C", "2i", 0.2488, 0.3581, 0.8101], ["C", "2i", 0.4413, 0.8658, 0.3587], ["C", "2i", 0.5009, 0.4959, 0.8113], ["O", "2i", 0.1564, 0.1569, 0.4327], ["O", "2i", 0.3039, 0.486, 0.1065], ["O", "2i", 0.3412, 0.0385, 0.649], ["O", "2i", 0.4018, 0.7955, 0.4374], ["O", "2i", 0.4759, 0.4222, 0.2566], ["Cl", "2i", 0.2228, 0.8014, 0.9162]], "relaxed_in": "r²SCAN+rVV10", "starting_structure": "a measured one from the Crystallography Open Database"}, "ground_state": {"method": "r²SCAN+rVV10", "program": "dft", "energy_above_hull_meV_per_atom": 190, "magnetic_order": "none"}, "notes_on_the_results": {"notes": ["The valence band comes within 0.02 eV of its top at Γ too.", "Holes, whose edge lies at the zone-boundary point k = (0, 0, 0.5): 1.54 mₑ along a, 60 at 8° from b and over 2900 normal to the ab plane, with a harmonic mean of 4.51. Their band comes within 0.02 eV of that edge at Γ, where the gap counts as direct. Their density-of-states mass, with all bands and valleys, is 6.33 mₑ. At the edge's own wavevector, the next band lies 0.43 eV lower. Among the states within 0.1 eV of the edge, that vertical distance falls to about 0.25 eV.", "The remaining notes are on the crystal's structure and ground state.", "Its volume ends 6% smaller than in the measured structure from which it began. The calculation leaves out thermal and zero-point expansion."], "on_the_method": {"known_error": "We have no test on crystals of molecules or on bands as narrow as its electrons' and holes', whose masses depend strongly on the functional, and whose real carriers often hop as small polarons."}}, "run_times": {"this_property": ["r²SCAN+rVV10 single point with band energies, 6 runs (49 atoms, 24 k-points): from 9 s (bands at 1 k-point) to 43 s (bands at 320 k-points) on 16 vCPUs (AMD EPYC), summing to 2.6 min.", "BoltzTraP2, band interpolation and Boltzmann transport (49 atoms, 7 bands, 345 irreducible k-points): 7 s on 4 vCPUs (AMD EPYC).", "Together these used 42 vCPU-minutes."]}}